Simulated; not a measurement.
{"material": "amorphous SiO₂/largely crystalline HfO₂ with an oxide layer of 50% Pm and 50% Sm, at 10.9×10¹⁴ cations/cm²", "family": "thinner and thicker dipole layers between amorphous silica and largely crystalline hafnia", "design": {"dopant": "Pm", "codopant": "Sm", "share": 50, "cations": 12}, "added_cations_1e14_per_cm2": {"Pm": 5.44, "Sm": 5.44}, "method": "Learned potentials made this structure. NEP89 quenched the two films, and PET-MAD relaxed them, and then, with every mass set to 25 u, melted the middle of the stack at 5000 K, held it at 3200 K for 4.5 ps, cooled it to 1400 K in 9 ps and then to 100 K, and relaxed it. r²SCAN in our DFT code at 500 eV (PAW, Γ point, dipole correction) then relaxed it for up to 12 steps, towards 0.12 eV/Å. Atoms tagged 0 stayed where the potentials put them, and those tagged 2 moved as one body. The undoped stacks' and crystalline oxides' values were calculated beforehand in our DFT code, with the same PAW files. A threshold shift is the vacuum step of a blank, which is the same stack with a layer of HfO₂, less this stack's. The learned potential is poor for open 4f shells, so it melted La in place of Pm, and only the DFT relaxation tells the two apart. There Pm is trivalent, with its 4f electrons held in the core, so their levels are left out of the gap. The learned potential is poor for open 4f shells, so it melted Y in place of Sm, and only the DFT relaxation tells the two apart. There Sm is trivalent, with its 4f electrons held in the core, so their levels are left out of the gap. The blank's layer has as many cations as this one. What HSE06 adds to the blank is taken from a blank with eight. No cell was tested for whether bonds still join the silica to the hafnia.", "check_against_measurements": "At this dose the method failed its check. With La, Al and Y, mean shifts from the blank were 0.37 V off, where predicting no shift gives 0.29, though the three came out in the measured order. From the stack with no layer, which wasn't the check's zero, they were 0.20 V off. The measured values were interpolated or scaled from other doses, and the other elements and quantities are unchecked at this one. No measured shift was compared for Pm. No measured shift was compared for Sm.", "limits": "There is no silicon channel, gate metal or fixed charge, and the layer was put at the interface by hand. The potentials have no explicit long-range electrostatics. PET-MAD's energies favour large dipoles more than r²SCAN's do, so it probably exaggerates differences between layers. The slab's free faces can set its gap. The melt's height is fixed by an assumed volume for each oxide, which the added thickness mostly repeats.", "note": "This is one small glass. Its step scatters from glass to glass by 0.6 to 1.2 V, depending on the layer, so only the mean of many is a prediction. A state's shares are as our DFT code divides it among the atoms, and another division would give other shares.", "caution": "Some of these results are doubtful; see the notes after them.", "zero_of_the_shifts": "The blank only adds HfO₂ to HfO₂, which should shift nothing, yet its vacuum step lies 0.41 ± 0.05 V from that of the stack with no layer, for an unknown cause. So the zero of these shifts is unsure by about that much, and those from the blank were mostly more negative than the measured ones.", "threshold_shift_of_all_cells_V": {"mean": -0.766, "standard_error": 0.071, "cells": 128, "mean_from_the_stack_with_no_layer": -0.356}, "r2SCAN": {"vacuum_step_hafnia_less_silica_eV": 0.495, "slab_gap_eV": 3.536, "highest_filled_state_shares": {"Si": 0.0, "O": 0.95, "Hf": 0.05, "Sm": 0.0, "Pm": 0.0}, "lowest_empty_state_shares": {"Si": 0.2, "O": 0.66, "Hf": 0.01, "Sm": 0.03, "Pm": 0.1}, "threshold_shift_V": -2.119, "largest_force_left_eV_per_angstrom": 0.118, "dopants": {"Pm": {"effective_coordination_number": 5.66, "oxygen_bond_angstrom": 2.385, "share_of_its_oxygens_on_Si": 0.2, "share_of_its_oxygens_on_Hf": 0.73}, "Sm": {"effective_coordination_number": 5.17, "oxygen_bond_angstrom": 2.316, "share_of_its_oxygens_on_Si": 0.32, "share_of_its_oxygens_on_Hf": 0.6}}, "Si_O_Si_bridges": 43, "oxygens_on_one_Si": 10, "O_O_bonds": 0}, "structure_from_the_learned_potentials": {"cell_angstrom": [10.5, 10.5, 31.0], "elements": "Si Si O O O O Si Si O Si Si Si O O Si O O O O O Si Si Si O Si Si O O Si Si O Si O O O O O Si Si O O O O O O O O O O O Si O Si O O O Si O O O Si O O O O O O O O Si Si O O O O O Hf Hf Hf O O O Hf O O O O O Hf O Hf O Hf O O O O Hf O O Hf O Hf Hf Hf O O Hf Hf O Hf O O O O O Hf O O O O O Hf Hf Hf O Hf O Hf O O O O O O Hf O O O O O Hf O Hf Sm O O O O O O O Pm Sm O O Pm Pm Sm O Sm Sm O Sm Pm O O O O Pm O O O Pm", "tags": "111011101000100000101010100111110001000011100110010010100101111001100101112111111212122221212121122212221112112222121112212121122211112222221121111111111111111111111111111111", "positions_angstrom": [[1.314, 0.84, 11.961], [8.08, 1.055, 9.286], [2.142, 5.866, 9.728], [2.651, 1.291, 7.29], [3.544, 1.722, 15.878], [8.456, 1.001, 13.262], [3.311, 7.626, 12.158], [8.625, 1.405, 6.18], [9.655, 7.029, 11.426], [2.862, 2.906, 7.22], [1.826, 6.92, 8.573], [10.411, 3.842, 6.131], [3.973, 8.235, 13.506], [6.499, 3.457, 7.454], [7.624, 4.631, 7.498], [4.256, 3.054, 6.299], [7.015, 5.874, 6.674], [8.949, 10.359, 5.758], [4.368, 6.367, 11.815], [7.37, 8.236, 5.632], [9.095, 0.034, 12.13], [3.783, 0.12, 7.327], [2.356, 4.278, 9.886], [3.461, 9.398, 6.296], [8.135, 7.635, 11.696], [7.291, 8.768, 8.838], [8.755, 1.414, 7.824], [1.799, 7.09, 12.299], [0.262, 6.568, 12.548], [7.513, 3.921, 10.274], [0.172, 10.25, 12.386], [4.655, 4.752, 11.794], [2.096, 7.242, 5.427], [6.136, 8.044, 7.948], [7.091, 1.838, 5.694], [0.402, 4.899, 12.45], [9.135, 4.276, 7.043], [0.604, 6.722, 5.914], [6.324, 7.329, 6.485], [3.176, 3.6, 8.679], [0.45, 2.257, 12.032], [8.284, 9.135, 12.408], [7.273, 2.372, 9.839], [7.843, 4.937, 9.061], [9.776, 2.42, 5.548], [7.504, 7.967, 10.218], [1.571, 8.412, 9.231], [1.421, 3.504, 6.714], [3.222, 7.095, 7.75], [10.243, 7.05, 13.958], [3.409, 7.758, 6.272], [8.639, 8.682, 7.879], [6.606, 4.022, 16.444], [4.869, 7.239, 5.763], [5.826, 0.811, 14.034], [10.0, 7.893, 5.649], [8.78, 8.806, 6.231], [1.844, 0.328, 10.478], [7.026, 10.352, 9.086], [7.215, 6.723, 12.626], [10.47, 3.686, 11.459], [4.794, 4.322, 13.339], [0.83, 3.751, 10.07], [5.224, 0.85, 7.103], [3.758, 9.966, 8.788], [8.816, 3.817, 11.287], [3.366, 4.029, 11.137], [0.204, 5.249, 5.294], [0.657, 6.54, 7.532], [2.609, 9.52, 9.858], [5.748, 2.313, 6.582], [8.993, 0.597, 10.568], [1.052, 2.365, 21.999], [4.234, 7.904, 17.685], [7.981, 2.444, 25.701], [7.33, 4.01, 20.09], [4.846, 1.717, 17.48], [5.71, 4.295, 21.324], [10.298, 7.747, 21.496], [3.589, 7.294, 20.982], [2.43, 5.814, 18.412], [2.731, 5.948, 25.694], [9.364, 9.102, 18.295], [10.423, 2.447, 25.644], [6.718, 7.962, 15.177], [7.983, 5.942, 25.696], [2.724, 9.448, 25.698], [10.376, 7.699, 23.687], [9.127, 7.696, 25.274], [9.064, 0.604, 18.234], [6.54, 9.444, 24.173], [8.93, 6.388, 20.785], [9.128, 0.693, 25.276], [0.951, 5.928, 22.061], [7.654, 4.19, 23.884], [0.892, 5.845, 16.181], [7.017, 2.636, 17.182], [3.875, 0.695, 25.274], [5.127, 0.694, 23.689], [7.656, 0.691, 23.888], [2.511, 2.54, 20.385], [5.127, 7.693, 23.687], [3.875, 7.696, 25.271], [3.877, 4.196, 25.275], [10.473, 0.628, 21.408], [6.248, 1.329, 19.4], [6.514, 5.85, 22.146], [1.291, 5.948, 24.168], [5.614, 9.206, 18.163], [6.537, 9.578, 22.102], [6.541, 5.942, 24.172], [7.655, 7.695, 23.886], [5.127, 4.194, 23.691], [10.378, 0.695, 23.688], [1.101, 9.446, 22.028], [10.424, 5.948, 25.641], [2.303, 5.883, 20.532], [6.269, 2.473, 22.017], [3.702, 4.266, 20.9], [2.405, 7.699, 23.879], [2.406, 0.698, 23.882], [6.052, 0.033, 16.728], [6.54, 2.441, 24.174], [8.088, 2.199, 18.979], [1.288, 9.448, 24.168], [9.022, 1.884, 20.796], [5.605, 0.67, 21.308], [10.419, 9.448, 25.643], [1.292, 2.447, 24.17], [2.73, 2.448, 25.699], [9.542, 9.388, 20.489], [7.363, 8.198, 18.643], [5.83, 6.02, 19.682], [1.088, 7.468, 20.063], [5.166, 9.444, 25.641], [9.128, 4.192, 25.271], [5.172, 2.444, 25.647], [5.173, 5.948, 25.647], [7.976, 9.444, 25.706], [2.406, 4.197, 23.884], [7.173, 4.224, 14.953], [7.892, 5.857, 19.09], [10.378, 4.193, 23.685], [0.54, 4.835, 17.901], [5.474, 6.648, 14.092], [1.249, 0.932, 19.824], [4.964, 3.841, 16.598], [5.064, 9.435, 20.072], [3.431, 8.757, 11.028], [1.181, 3.259, 16.863], [9.2, 4.047, 18.537], [1.114, 4.154, 19.896], [1.612, 0.792, 17.19], [2.183, 7.665, 16.554], [2.528, 0.973, 12.973], [3.456, 2.639, 18.621], [2.76, 4.057, 15.318], [6.75, 2.618, 13.288], [4.58, 5.762, 17.879], [3.68, 1.071, 21.124], [7.409, 9.972, 15.03], [5.667, 7.702, 21.37], [3.787, 6.087, 15.664], [3.76, 10.478, 14.369], [8.855, 6.768, 15.666], [3.806, 0.078, 18.107], [2.302, 9.627, 15.684], [6.916, 5.422, 17.23], [9.497, 6.626, 17.998], [9.71, 4.112, 21.451], [6.122, 4.282, 11.11], [0.896, 9.119, 17.991], [9.02, 9.03, 16.294], [2.642, 9.349, 20.015]]}, "structure_after_r2SCAN": {"cell_angstrom": [10.5, 10.5, 31.0], "elements": "Si Si O O O O Si Si O Si Si Si O O Si O O O O O Si Si Si O Si Si O O Si Si O Si O O O O O Si Si O O O O O O O O O O O Si O Si O O O Si O O O Si O O O O O O O O Si Si O O O O O Hf Hf Hf O O O Hf O O O O O Hf O Hf O Hf O O O O Hf O O Hf O Hf Hf Hf O O Hf Hf O Hf O O O O O Hf O O O O O Hf Hf Hf O Hf O Hf O O O O O O Hf O O O O O Hf O Hf Sm O O O O O O O Pm Sm O O Pm Pm Sm O Sm Sm O Sm Pm O O O O Pm O O O Pm", "tags": "111011101000100000101010100111110001000011100110010010100101111001100101112111111212122221212121122212221112112222121112212121122211112222221121111111111111111111111111111111", "positions_angstrom": [[1.421, 0.859, 11.946], [8.115, 1.026, 9.281], [2.151, 5.855, 9.713], [2.651, 1.291, 7.29], [3.933, 1.654, 15.855], [8.645, 1.041, 13.117], [3.45, 7.534, 12.156], [8.625, 1.405, 6.18], [9.844, 7.07, 11.342], [2.862, 2.906, 7.22], [1.826, 6.92, 8.573], [10.411, 3.842, 6.131], [4.169, 8.127, 13.476], [6.499, 3.457, 7.454], [7.624, 4.631, 7.498], [4.256, 3.054, 6.299], [7.015, 5.874, 6.674], [8.949, 10.359, 5.758], [4.465, 6.252, 11.787], [7.37, 8.236, 5.632], [9.241, 0.016, 12.036], [3.783, 0.12, 7.327], [2.358, 4.269, 9.888], [3.461, 9.398, 6.296], [8.307, 7.616, 11.62], [7.291, 8.768, 8.838], [8.755, 1.414, 7.824], [1.936, 7.02, 12.32], [0.376, 6.54, 12.516], [7.552, 3.899, 10.269], [0.309, 10.226, 12.337], [4.688, 4.633, 11.798], [2.096, 7.242, 5.427], [6.136, 8.044, 7.948], [7.091, 1.838, 5.694], [0.47, 4.884, 12.366], [9.135, 4.276, 7.043], [0.604, 6.722, 5.914], [6.324, 7.329, 6.485], [3.176, 3.6, 8.679], [0.513, 2.24, 11.973], [8.431, 9.12, 12.338], [7.332, 2.345, 9.838], [7.843, 4.937, 9.061], [9.776, 2.42, 5.548], [7.594, 7.963, 10.18], [1.592, 8.405, 9.241], [1.421, 3.504, 6.714], [3.222, 7.095, 7.75], [10.33, 7.0, 13.913], [3.409, 7.758, 6.272], [8.639, 8.682, 7.879], [7.095, 3.895, 16.32], [4.869, 7.239, 5.763], [6.113, 0.825, 14.012], [10.0, 7.893, 5.649], [8.78, 8.806, 6.231], [1.954, 0.323, 10.476], [7.026, 10.352, 9.086], [7.406, 6.628, 12.466], [10.514, 3.663, 11.422], [4.874, 4.123, 13.31], [0.833, 3.728, 10.004], [5.224, 0.85, 7.103], [3.758, 9.966, 8.788], [8.859, 3.78, 11.265], [3.359, 3.984, 11.135], [0.204, 5.249, 5.294], [0.657, 6.54, 7.532], [2.656, 9.481, 9.884], [5.748, 2.313, 6.582], [9.113, 0.53, 10.464], [1.603, 2.266, 21.902], [4.669, 7.794, 17.654], [8.573, 2.321, 25.593], [7.97, 3.853, 20.119], [5.318, 1.639, 17.413], [6.254, 4.154, 21.266], [10.838, 7.622, 21.419], [4.152, 7.145, 20.709], [2.794, 5.684, 18.296], [3.323, 5.826, 25.587], [9.838, 9.013, 18.294], [11.014, 2.324, 25.536], [7.14, 7.862, 15.15], [8.575, 5.82, 25.588], [3.316, 9.325, 25.59], [10.968, 7.577, 23.579], [9.719, 7.573, 25.166], [9.562, 0.504, 18.167], [7.132, 9.321, 24.066], [9.513, 6.211, 20.698], [9.72, 0.57, 25.168], [1.496, 5.811, 21.965], [8.245, 4.068, 23.776], [1.243, 5.641, 16.045], [7.532, 2.539, 17.092], [4.466, 0.572, 25.166], [5.718, 0.571, 23.581], [8.248, 0.569, 23.78], [3.044, 2.45, 20.315], [5.719, 7.57, 23.579], [4.466, 7.574, 25.163], [4.469, 4.073, 25.167], [11.045, 0.522, 21.32], [6.736, 1.272, 19.321], [7.097, 5.686, 22.056], [1.883, 5.826, 24.06], [6.033, 9.121, 18.104], [7.119, 9.51, 21.986], [7.133, 5.82, 24.065], [8.246, 7.572, 23.778], [5.718, 4.071, 23.583], [10.97, 0.572, 23.58], [1.692, 9.332, 21.9], [11.015, 5.825, 25.533], [2.783, 5.778, 20.418], [6.825, 2.337, 21.93], [4.233, 4.193, 20.78], [2.996, 7.576, 23.772], [2.998, 0.575, 23.774], [6.476, -0.038, 16.688], [7.132, 2.318, 24.066], [8.589, 2.092, 18.928], [1.88, 9.326, 24.06], [9.625, 1.794, 20.693], [6.098, 0.568, 21.246], [11.01, 9.326, 25.535], [1.883, 2.324, 24.062], [3.321, 2.325, 25.592], [10.05, 9.272, 20.455], [7.775, 8.171, 18.647], [6.446, 5.774, 19.596], [1.611, 7.389, 19.975], [5.757, 9.321, 25.533], [9.72, 4.069, 25.163], [5.763, 2.321, 25.54], [5.765, 5.825, 25.539], [8.568, 9.321, 25.598], [2.997, 4.074, 23.776], [7.529, 4.072, 14.779], [8.456, 5.633, 19.038], [10.969, 4.07, 23.577], [0.997, 4.652, 17.78], [5.78, 6.55, 14.094], [1.809, 0.823, 19.72], [5.458, 3.707, 16.475], [5.488, 9.4, 20.002], [3.506, 8.684, 11.019], [1.642, 3.054, 16.827], [9.659, 3.932, 18.395], [1.574, 4.028, 19.827], [2.11, 0.7, 17.222], [2.518, 7.55, 16.513], [2.636, 1.051, 12.941], [4.0, 2.635, 18.546], [3.232, 3.866, 15.333], [6.953, 2.595, 13.186], [5.005, 5.573, 17.894], [4.179, 1.009, 21.078], [7.849, 9.948, 14.976], [6.287, 7.587, 21.199], [4.164, 5.919, 15.655], [4.015, 10.452, 14.241], [9.18, 6.731, 15.767], [4.224, 0.018, 18.054], [2.594, 9.598, 15.642], [7.471, 5.3, 17.073], [9.971, 6.574, 17.948], [10.304, 3.973, 21.376], [6.155, 4.19, 11.1], [1.37, 9.072, 18.019], [9.461, 8.905, 16.286], [3.131, 9.239, 19.915]]}, "notes_on_the_results": {"known_limit": "Where our DFT code holds a lanthanide's 4f shell in the core, it uses pslibrary's PAW files with an added f projector. That projector was set by agreement with VASP, so a repeat in VASP isn't wholly independent. "}, "run_times": ["melt and quench of 2 cells with the learned potential PET-MAD, 64 runs (174 atoms): 3,325 to 5,804 s each on 4 vCPUs (AMD EPYC, Intel Xeon).", "r²SCAN relaxation in our DFT code, 128 runs (174 atoms): 193 to 1,130 s each on 16 vCPUs (AMD EPYC, Intel Xeon).", "HSE06 single point in our DFT code, 4 runs (174 atoms): 570 to 1,102 s each on 16 vCPUs (AMD EPYC, Intel Xeon)."]}